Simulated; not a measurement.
{"formula": "V5Ga4", "space_group": "I4/mmm", "property": "orbital make-up of the electronic states", "method": {"name": "r²SCAN, with Löwdin's projections of the states", "program": "our DFT code", "known_error": "In our tests on 61 crystals, our DFT code and VASP agreed within 0.05 eV on a centre and 1 point on a share nine times in ten, but another choice of orbitals often changes a share by 10 to 60% of itself, and typically moves a centre by 0.1 eV, or by 0.3 for an early metal's d and 0.7 for a metal's p."}, "notes": ["Our DFT code projects the states on free atoms' orbitals, made orthogonal by Löwdin's method, and our own script averages over energy, so counts and shares are approximate.", "A shell's centre is the mean energy of the middle 80% of its filled states, over all its element's atoms, and its marks are the means around their 10% and 90% points. Its count includes its share of the bonds, so a formally empty shell has one too.", "Energies are from the Fermi level, and states are counted down to −17 eV. A shell may have gaps between its marks, so its centre is a mean and needn't be a level. Weight in a distant band can pull a mark far out, and the centre too.", "Densities of states are of both spins, and are converged to about 5%, except beside narrow peaks and in dips. Those at the Fermi level are averaged over about 0.1 eV, so beside a steep edge they take in its tail.", "The rest of the states lies in shells that aren't named, such as most elements' outer s, or in no orbital, as between the atoms. Most metals' empty p shells aren't projected on, so their neighbours' counts and shares take in part of that weight."], "caution": "The crystal's structure or ground state is in some doubt; see the notes after the results.", "values": {"filled_shells": {"V 3d": {"electrons_per_atom": 4.0, "centre_eV": -1.58, "lower_mark_eV": -4.0, "upper_mark_eV": -0.5}, "Ga 4s": {"electrons_per_atom": 1.1, "centre_eV": -7.02, "lower_mark_eV": -10.3, "upper_mark_eV": -3.2}, "Ga 4p": {"electrons_per_atom": 2.3, "centre_eV": -3.69, "lower_mark_eV": -8.3, "upper_mark_eV": -1.0}}, "states_at_the_fermi_level_per_eV_per_atom": 0.46, "mean_states_per_eV_per_atom_in_ranges_from_the_fermi_level": {"−1.5 to 0 eV": 1.03, "−0.3 to 0 eV": 0.42, "0 to 0.3 eV": 0.55, "0 to 1.5 eV": 0.74}, "shares_at_the_fermi_level_percent": {"V 3d": 81, "Ga 4p": 13, "Ga 4s": 2, "the rest": 4}, "states_at_the_fermi_level_per_eV_per_atom_of_its_element": {"V 3d": 0.67, "Ga 4s": 0.023, "Ga 4p": 0.13}}, "structure": {"cell": {"a": 8.601, "c": 3.411}, "sites": [["V", "2a", 0, 0, 0], ["V", "8h", 0.3278, 0.3278, 0], ["Ga", "8i", 0.3177, 0, 0]], "relaxed_in": "r²SCAN", "starting_structure": "a calculated one from the Alexandria database"}, "ground_state": {"method": "r²SCAN", "program": "our DFT code", "energy_above_hull_meV_per_atom": 105, "magnetic_order": "antiferromagnetic", "kind_of_order_is_decided_in_this_method": false}, "notes_on_the_results": {"notes": ["Within 1.5 eV of the Fermi level the density of states, per eV and atom and averaged over about 0.1 eV, is highest (1.56) at −1.40 eV. It stays above half of that from −1.68 to −0.53 eV, which reaches beyond those 1.5 eV. Within 1.5 eV of the Fermi level it is lowest (0.42) at −0.10 eV.", "The remaining notes are on the crystal's structure and ground state.", "Another structure of this formula, one built by analogy with a form of Nb₅Ga₄, in space group P6_3/mcm, lies 62 meV per atom below the crystal.", "The magnetic order is undecided, since the lowest states are too close to rank with confidence. DFT often gives a metal weak moments that the real one lacks, so this one's may not be real."]}, "run_times": {"this_property": ["Our DFT code, r²SCAN single point with density of states (18 atoms, 160 k-points, 1,216-point k-mesh for the density of states, spin-polarised): 2.7 min on 16 vCPUs (Intel Xeon)."]}}